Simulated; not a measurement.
{"formula": "GdNiSi2", "space_group": "Cmcm", "property": "core-level binding energy in X-ray photoemission", "of": {"line": "Ni 2p3/2"}, "method": {"name": "HSE06 without the valence electrons' spin–orbit coupling, with a core electron lifted to the Fermi level on one atom in a supercell of 64 atoms, and the valence electrons relaxed (ΔSCF)", "program": "dft", "known_error": "In our tests without moments, this calculation in HSE06 put 15 measured lines of elements past Ti too low by 0.4 to 2.8 eV, so only differences between one element's crystals should be set against measurements."}, "notes": ["The spins were started in the crystal's antiferromagnetic order.", "The energies are the calculation's own, with no measured line to set their scale. In the supercell, the DFT code's search for a lower state of the electrons was off. Satellites, vibrations and surfaces are left out.", "The remaining notes are on the crystal's structure and ground state.", "r²SCAN can choose the wrong magnetic order in a metal."], "values": {"binding_energy_from_the_fermi_level_eV": 851.15, "counted_from": "the Fermi level"}, "structure": {"cell": {"a": 4.036, "b": 16.328, "c": 3.978}, "sites": [["Gd", "4c", 0, 0.1064, 0.25], ["Ni", "4c", 0, 0.3208, 0.25], ["Si", "4c", 0, 0.4594, 0.25], ["Si", "4c", 0, 0.7502, 0.25]], "relaxed_in": "r²SCAN", "starting_structure": "a calculated one from the Materials Project"}, "ground_state": {"method": "r²SCAN", "program": "dft", "energy_above_hull_meV_per_atom": 0, "magnetic_order": "antiferromagnetic"}, "notes_on_the_results": {"notes": ["The same calculation in plain r²SCAN gives 856.51 eV. Part of that difference is the core's own, and alike in all of the element's crystals."]}, "run_times": {"this_property": ["HSE06 single point (8 atoms, 192 k-points, spin-polarised): 91 s on 16 vCPUs (AMD EPYC).", "HSE06 ΔSCF core-level binding energy from a ground state and a core-hole run (64 atoms, 24 k-points, spin-polarised): 3.3 h on 32 vCPUs (AMD EPYC).", "r²SCAN single point (8 atoms, 192 k-points, spin-polarised): 22 s on 4 vCPUs (AMD EPYC).", "r²SCAN ΔSCF core-level binding energy from a ground state and a core-hole run (64 atoms, 24 k-points, spin-polarised): 14 min on 16 vCPUs (AMD EPYC).", "Together these used 109 vCPU-hours."]}}